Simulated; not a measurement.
{"material": "amorphous B₆₄N₂₉H₇ at 3.092 g/cm³", "nominal_atomic_percent": {"B": 64.0, "H": 7.0, "N": 29.0}, "how_its_cells_were_made": "Learned potentials (NEPs) cooled 6 melts of about 107 atoms (starting temperature 4000 K) at 8.8 to 140 K/ps, at the stated density. Of several coolings of each, the amorphous one of lowest energy was annealed by the learned potential PET-MAD. The amorphous ones were 6 from NEP89. VASP, in r²SCAN+rVV10 without spin, then relaxed each glass's atoms at 0 K. Springs hindered gas molecules from forming while it was hot. The density is an input. So fast a quench leaves far more dangling bonds than a real film has, and the composition may really crystallise or unmix.", "cell": "Number 5 of 6. One cell's values scatter about the glass's.", "atoms_in_the_cell": {"B": 68, "H": 7, "N": 31}, "structure": {"method": "A learned potential's quench, last relaxed in r²SCAN+rVV10 by our DFT code.", "cubic_cell_side_angstrom": 8.581, "positions_angstrom": {"B": [[5.53, 1.46, 4.99], [2.85, 5.8, 4.54], [1.75, 7.89, 3.36], [8.14, 1.22, 0.65], [2.19, 2.06, 6.96], [6.82, 1.79, 2.58], [4.84, 0.19, 7.88], [2.73, 3.9, 0.78], [3.37, 6.65, 1.49], [3.56, 1.09, 1.51], [4.87, 0.08, 4.49], [1.18, 3.07, 0.63], [0.53, 6.47, 5.0], [3.95, 1.8, 4.36], [3.67, 4.14, 7.71], [4.54, 7.4, 3.27], [2.97, 3.81, 2.63], [6.56, 7.93, 8.4], [0.92, 0.22, 6.26], [1.44, 1.42, 0.06], [3.54, 2.68, 1.55], [2.38, 1.24, 4.65], [5.41, 5.36, 4.5], [0.22, 2.28, 5.21], [4.36, 2.65, 2.94], [6.24, 4.26, 2.27], [7.87, 5.14, 6.79], [7.98, 0.02, 4.24], [1.38, 7.06, 6.37], [2.9, 8.14, 6.64], [3.91, 6.87, 8.54], [3.73, 3.34, 5.34], [4.9, 1.38, 0.49], [7.66, 5.65, 0.78], [0.94, 5.63, 2.63], [3.05, 6.62, 6.01], [4.49, 3.82, 0.55], [1.43, 4.34, 5.98], [5.27, 5.06, 6.57], [4.56, 7.51, 5.68], [2.03, 1.9, 1.55], [0.83, 1.46, 2.73], [2.52, 0.14, 0.55], [0.9, 8.38, 0.37], [3.8, 0.61, 3.24], [8.56, 3.5, 1.77], [7.96, 4.39, 4.25], [2.58, 5.82, 0.13], [0.34, 7.88, 7.45], [4.85, 1.98, 7.36], [7.14, 6.49, 3.19], [6.97, 7.07, 5.9], [1.09, 6.4, 7.93], [6.51, 2.35, 4.04], [2.22, 5.45, 7.0], [1.72, 3.55, 3.67], [0.52, 2.56, 7.74], [3.93, 5.2, 2.52], [6.8, 3.31, 8.39], [5.32, 6.36, 1.21], [8.58, 7.88, 1.69], [6.32, 0.07, 2.13], [6.37, 3.3, 5.9], [3.84, 5.75, 7.35], [3.06, 8.11, 2.23], [6.57, 0.71, 3.79], [7.29, 1.06, 6.75], [2.39, 5.25, 1.75]], "H": [[1.87, 3.71, 8.39], [6.1, 5.93, 8.01], [2.09, 8.51, 4.41], [7.43, 6.25, 6.72], [5.42, 0.77, 1.58], [5.1, 8.41, 6.71], [0.43, 4.52, 8.41]], "N": [[5.84, 2.91, 2.79], [7.29, 0.0, 1.01], [0.11, 5.05, 5.49], [3.43, 8.18, 8.03], [6.67, 5.12, 3.59], [5.63, 6.41, 5.74], [5.43, 2.72, 0.07], [7.5, 3.1, 4.86], [2.28, 0.83, 6.12], [8.25, 6.4, 2.04], [1.55, 6.43, 3.84], [8.14, 2.04, 1.98], [0.45, 0.01, 3.04], [5.98, 1.85, 6.35], [1.26, 2.13, 4.09], [6.44, 6.46, 0.22], [2.5, 4.26, 4.88], [3.56, 2.84, 6.89], [5.82, 7.24, 2.46], [7.3, 4.18, 1.14], [7.3, 8.11, 7.09], [0.42, 4.24, 3.13], [7.71, 2.04, 7.97], [5.08, 4.11, 5.37], [4.19, 5.96, 3.76], [5.06, 4.89, 1.57], [7.76, 7.15, 4.6], [8.58, 5.41, 8.14], [6.65, 4.26, 7.08], [1.02, 2.94, 6.4], [8.38, 0.92, 5.6]]}}, "density": {"method": "It's an input.", "g_per_cm3": 3.09}, "pressure": {"method": "The static pressure at that density, in r²SCAN+rVV10 by our DFT code.", "known_error": "It was within 1.5 GPa of VASP's in 19 films. It depends on the quench, and isn't a prediction of a deposited film's stress.", "caution": "Some of these results are doubtful; see the notes after them.", "gpa": 17.4, "notes_on_the_results": {"caution": ["At this density the quenched network is strongly compressed, so the values below aren't those of a film that is free of stress."]}}, "thermal_conductivity": {"method": "Calculated by the harmonic theory of Allen and Feldman, in r²SCAN+rVV10 without spin, by our plane-wave PAW DFT code. That relaxed the cell's atoms again at its volume, to 0.003 eV/Å, and found its force constants by perturbation theory, at 500 eV and the k-point (¼, ¼, ¼). They were interpolated to 4×4×4 wavevectors. The long-ranged forces of the Born charges are left out in this cell, and the levels there are smeared by 0.05 eV. A mode's diffusivity sums its couplings to the others by the heat flux, and we gave that sum's delta function a Gaussian's standard deviation of 2.5 meV, which is four spacings of the lower half of the modes. The modes have Bose–Einstein statistics, and the structure is frozen at every temperature. Anharmonicity, the long free paths of sound waves, any electrons' heat and a film's interfaces are left out.", "known_error": "It failed its check, and can read far too low. For 17 films of silicon nitride, silicon and carbon at room temperature, it gave a median 0.7 of the measured value, and 0.4 to 1.0 for eight in ten. It told them apart no better than one constant does. Hydrogenated silicon came out at a third of the measured value, and a bulk diamond-like carbon at under a tenth. Three carbon films read 0.8 to 1.5 at room temperature, and 0.4 to 0.9 at 100 K.", "cautions": ["Some of these results are doubtful; see the notes after them."], "at_300_k_w_per_m_k": 2.47, "along_x_y_and_z_at_300_k_w_per_m_k": [2.48, 2.5, 2.42], "by_temperature_w_per_m_k": {"100 K": 0.534, "150 K": 1.06, "200 K": 1.6, "250 K": 2.07, "300 K": 2.47, "400 K": 3.04, "500 K": 3.41, "600 K": 3.65}, "notes_on_the_results": {"cautions": ["In this cell, halving or doubling the Gaussian changes the value at 300 K by 15%.", "In this cell, halving or doubling the Gaussian changes the value at 100 K by 41%.", "Its response to a field was very uneven, or off by over 10% by the program's estimate, so it was run again without the field."]}}, "run_times": ["r²SCAN+rVV10 relaxation, perturbation theory with a field and Allen–Feldman sums in our DFT code (106 atoms): 339 s on 16 vCPUs (AMD EPYC).", "r²SCAN+rVV10 relaxation, perturbation theory and Allen–Feldman sums in our DFT code (106 atoms): 261 s on 16 vCPUs (AMD EPYC)."]}